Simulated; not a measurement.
{"formula": "Cr2B", "space_group": "C2/m", "property": "relaxed structure and formation energy", "method": {"name": "r²SCAN", "program": "dft", "known_error": "On alloys and other crystals with few anions or none in our tests, it missed measured formation enthalpies by 0.05 eV per atom and volumes by 1.5% on average. Its competing phases and elements may have used any of our builds. Put on one zero, their energies agreed within 0.13 meV per atom in nine of ten, but about one magnetic run in fifty ended in another state."}, "notes": ["A learned potential took the relaxation's first steps, and DFT finished it. No distortion of lower symmetry was looked for, except any that an order of spins or orbitals brings, so the crystal may be unstable against one.", "The hull is built from a list of measured and predicted phases of these elements, in the same method. Most of those were relaxed by a learned potential and then loosely by DFT, which in a few left the potential's cell as it was.", "In our tests the cohesive energies of 22 transition metals missed by 0.4 eV per atom on average, and a compound carries its elements' errors in proportion.", "The states at the Fermi level are averaged over about 0.1 eV.", "A label such as Cr1 counts that element's sites, in the structure's order.", "r²SCAN puts the magnetic metals Cr, Fe and Co too low in energy beside many of their compounds, so one that has been made can seem unstable, most of all where that element is among its competing phases. In our tests, the formation energies of CoSb, Co₂P, Zr₂Co, HfCo₂, FeGe, FeSi and Cr₃Si lay about 0.1 to 0.2 eV per atom above measured ones, but those of Pt's alloys with Cr or Fe (CrPt₃, FePt, FePt₃ and Fe₃Pt) lay about as far below."], "structure": {"cell": {"a": 7.956, "b": 2.882, "c": 5.905, "beta": 124.25}, "sites": [["Cr", "4i", 0.0883, 0, 0.3615], ["Cr", "4i", 0.332, 0, 0.9287], ["B", "4i", 0.3755, 0, 0.3458]], "relaxed_in": "r²SCAN", "before_relaxation": {"source": "a calculated one from the Alexandria database", "space_group": "C2/m", "cell": {"a": 8.028, "b": 2.895, "c": 5.941, "beta": 124.45}, "sites": [["Cr", "4i", 0.0881, 0, 0.3614], ["Cr", "4i", 0.3311, 0, 0.9285], ["B", "4i", 0.3759, 0, 0.346]]}}, "values": {"formation_energy_eV_per_atom": -0.167, "energy_above_hull_meV_per_atom": 115, "cohesive_energy_eV_per_atom": 4.56, "band_gap_eV": 0.0, "states_at_fermi_level_per_eV_per_atom": 0.65, "unenhanced_sommerfeld_coefficient_mJ_per_K2_per_mol_of_atoms": 1.53, "density_g_per_cm3": 6.81, "volume_Å3_per_atom": 9.33, "magnetic_order": "none", "dimensions_of_bonding": 3, "is_polar": false, "nearest_neighbours_Å": {"B–B": 1.78, "Cr–B": 2.1}, "neighbours": {"Cr1": "5 B (2 at 2.14, 2 at 2.19 and 1 at 2.34 Å) and 11 Cr at 2.58 to 2.88 Å", "Cr2": "3 B (2 at 2.10 and 1 at 2.29 Å) and 11 Cr at 2.31 to 2.88 Å", "B": "1 B at 1.78 Å and 8 Cr at 2.10 to 2.34 Å"}, "lowest_mixture_of_other_formulas": [{"formula": "CrB", "space_group": "I4_1/amd", "share_of_atoms": 0.667, "formation_energy_eV_per_atom": -0.424, "structure_is_from": "the Materials Project"}, {"formula": "Cr", "share_of_atoms": 0.333}], "energy_above_that_mixture_meV_per_atom": 115}, "measured": ["Measured on Cr2B (Fddd): Sommerfeld coefficient 3.7 mJ/(K² mol of atoms) (from 2 to 10 K, from the heat capacity, on a polycrystal).", "Measured on Cr2B (phase not stated): band gap 0 eV (metallic, no gap).", "Measured on Cr2B (tetragonal, I4/mcm): band gap 0 eV (metallic, no gap).", "Measured on Cr2B (phase not stated): density 6.57 g/cm³ (X-ray density).", "Measured on Cr2B (I4/mcm): volume 9.67 Å³/atom (diffraction)."], "notes_on_the_results": {"notes": ["The formation energy is relative to antiferromagnetic bcc Cr and α-rhombohedral B.", "Another structure of this formula, one from the Materials Project in space group Fddd, lies 56 meV per atom below the crystal. That structure has a formation energy of −0.224 eV per atom and 9.3 Å³ per atom, and is listed with 12 atoms in its primitive cell. On its own mesh of k-points, that structure's gap is zero in r²SCAN. The Materials Project or the COD lists a sample in that space group.", "No state is clearly lower than this one, of those found from 32 collinear starts."]}, "run_times": {"relaxation_and_ground_state": ["The learned potential PET-OMat, first guess at the structure, which DFT may not use (6 atoms): 11 s on 4 vCPUs (AMD EPYC).", "r²SCAN single point, 18 runs (6 atoms): from 7 s (180 k-points, spin-polarised) to 30 s (800 k-points, spin-polarised, light settings) on 4 vCPUs (AMD EPYC), summing to 5.3 min.", "r²SCAN single point, 33 runs (12 atoms, spin-polarised): from 8 s to 25 s (both of those: 450 k-points, light settings) on 16 vCPUs (AMD EPYC), summing to 8.1 min.", "r²SCAN relaxation, 5 runs (6 atoms): from 8 s (756 k-points, 7 steps) to 34 s (576 k-points, spin-polarised, 10 steps) on 16 vCPUs (AMD EPYC), summing to 2.2 min.", "r²SCAN single point (6 atoms, 756 k-points, spin-polarised, light settings): 81 s on 4 vCPUs (AMD EPYC).", "r²SCAN single point (6 atoms, 900 k-points, spin-polarised, light settings): 33 s on 16 vCPUs (AMD EPYC).", "r²SCAN single point with band energies (6 atoms, 800 k-points, bands at 947 k-points): 9 s on 16 vCPUs (AMD EPYC).", "Together these used 3.4 vCPU-hours."]}}